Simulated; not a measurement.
{"formula": "SrBe2N2", "space_group": "I4/mcm", "property": "lattice thermal conductivity", "of": {"temperature_K": 300}, "method": {"name": "the phonons' Boltzmann equation with three-phonon, four-phonon and isotope scattering, and wave-like tunnelling between branches, on forces from r²SCAN", "program": "The DFT code, phono3py 4.13 and FourPhonon 1.3, with our own scripts for the force constants", "known_error": "In our test of r²SCAN near 300 K on 44 crystals that are bonded in three dimensions, it lay typically 13% above single crystals' measured values and 50% above polycrystals', and one in ten was off by a factor of 2."}, "notes": ["The crystal is taken as perfectly ordered, and any mixing of its elements on one kind of site, as in a solid solution, would usually lower the conductivity, and greatly if their masses differ widely.", "The conductivity is a mean over directions, for the perfect lattice as it is at 0 K, whether or not that survives to this temperature.", "The force constants were fitted to the forces in 82 randomly displaced supercells, with Born charges found by perturbation theory with r²SCAN.", "The strongest bonds set the cubic forces' share, which says little of a loosely held atom.", "The carriers' medians are weighted by the heat that each mode carries, and that of the free path needn't be the product of the other two. These medians follow whichever modes still carry the heat, so more scattering can raise them.", "The carriers' speed along a direction is only its part that way, and the figures that name no direction are of the mean.", "Branches are counted from the lowest at each wavevector.", "The phonons' mesh has 810 wavevectors, and a listed mode's share of the heat is that of all its equivalent wavevectors together. The modes nearest Γ also stand for the longer waves that the mesh misses, so their shares, and those of the lowest frequencies, depend on the mesh.", "Tunnelling between branches is in the conductivity, and is left out of the shares of the heat and of the medians.", "The grains' walls are taken to scatter every phonon. The values by axis within one grain have the bulk crystal's tunnelling.", "Wavevectors q are in the reciprocal axes of the conventional cell.", "The remaining notes are on the crystal's structure and ground state.", "The gap in r²SCAN is typically 20 to 30% too narrow, by our tests."], "values": {"conductivity_W_per_m_K": 16, "conductivity_by_axis_W_per_m_K": {"a": 20, "b": 20, "c": 7.6}, "isotopically_pure_conductivity_W_per_m_K": 16, "conductivity_in_100_nm_grains_W_per_m_K": 11, "conductivity_by_axis_within_one_100_nm_grain_W_per_m_K": {"a": 15, "b": 15, "c": 5.0}, "frequency_below_which_heat_is_carried_in_100_nm_grains_cm-1": {"50%": 293, "90%": 570}, "percent_of_heat_by_the_lowest_three_branches_in_100_nm_grains": 24, "lattice_thermal_diffusivity_mm2_per_s": 7.1, "isochoric_heat_capacity_MJ_per_m3_K": 2.18, "heat_carriers": {"median_free_path_nm": 15, "median_speed_km_per_s": 5.2, "median_lifetime_ps": 3.4, "percent_of_heat_capacity_that_carries_half_the_heat": 5.5}, "heat_carriers_along_the_best_direction": {"median_speed_km_per_s": 5.0, "median_lifetime_ps": 3.1, "percent_of_heat_capacity_that_carries_half_the_heat": 2.9}, "heat_carriers_along_the_worst_direction": {"median_speed_km_per_s": 3.1, "median_lifetime_ps": 8.4, "percent_of_heat_capacity_that_carries_half_the_heat": 0.61}, "frequency_below_which_heat_is_carried_cm-1": {"50%": 244, "90%": 561}, "percent_of_heat_by_frequency_cm-1": {"0 to 100": 34, "100 to 200": 14, "200 to 300": 13, "300 to 400": 8, "400 to 500": 7, "500 to 600": 21, "over 600": 4}, "percent_of_heat_by_branch": {"1": 10, "2": 15, "3": 13, "4": 2, "5": 2, "6": 5, "7 to 30": 54}, "modes_that_carry_the_most_heat": [{"branch": 3, "at": "q = (1/9, 0, 0)", "equivalent_wavevectors": 4, "frequency_cm-1": 56, "speed_km_per_s": 8.0, "lifetime_ps": 48, "percent_of_heat": 5.4}, {"branch": 2, "at": "q = (1/9, 0, 0)", "equivalent_wavevectors": 4, "frequency_cm-1": 44, "speed_km_per_s": 6.2, "lifetime_ps": 52, "percent_of_heat": 3.6}, {"branch": 1, "at": "q = (1/9, 0, 1/5)", "equivalent_wavevectors": 8, "frequency_cm-1": 49, "speed_km_per_s": 4.1, "lifetime_ps": 44, "percent_of_heat": 2.9}, {"branch": 2, "at": "q = (1/9, 0, 1/5)", "equivalent_wavevectors": 8, "frequency_cm-1": 53, "speed_km_per_s": 5.2, "lifetime_ps": 21, "percent_of_heat": 2.2}, {"branch": 3, "at": "q = (0, 0, 1/5)", "equivalent_wavevectors": 2, "frequency_cm-1": 53, "speed_km_per_s": 5.9, "lifetime_ps": 42, "percent_of_heat": 1.9}, {"branch": 2, "at": "q = (1/9, 1/9, 0)", "equivalent_wavevectors": 4, "frequency_cm-1": 39, "speed_km_per_s": 4.2, "lifetime_ps": 57, "percent_of_heat": 1.7}, {"branch": 2, "at": "q = (1/9, 1/9, 1/5)", "equivalent_wavevectors": 8, "frequency_cm-1": 56, "speed_km_per_s": 4.3, "lifetime_ps": 22, "percent_of_heat": 1.4}, {"branch": 3, "at": "q = (1/9, 1/9, 0)", "equivalent_wavevectors": 4, "frequency_cm-1": 88, "speed_km_per_s": 7.8, "lifetime_ps": 14, "percent_of_heat": 1.3}], "heat_capacity_weighted_anharmonic_linewidth_percent_of_frequency": 1.2, "cubic_forces_at_classical_thermal_displacements_percent_of_harmonic": 14, "four_phonon_percent_of_heat_carrying_phonons_scattering": 8, "tunnelling_percent_of_conductivity": 2}, "structure": {"cell": {"a": 5.598, "c": 7.564}, "sites": [["Sr", "4a", 0, 0, 0.25], ["Be", "8h", 0.127, 0.627, 0], ["N", "8h", 0.3321, 0.8321, 0]], "relaxed_in": "r²SCAN", "starting_structure": "a measured one from the Crystallography Open Database"}, "ground_state": {"method": "r²SCAN", "program": "dft", "energy_above_hull_meV_per_atom": 0, "magnetic_order": "none"}, "notes_on_the_results": {"notes": ["The conductivity would be 9% higher without four-phonon scattering, and 1% lower in the relaxation-time approximation.", "Our own correction for the longest sound waves, which phono3py's mesh samples poorly, gives 9% of the conductivity.", "By the fitted force constants, the lowest optical mode at Γ is 125 cm⁻¹, moving the atoms mostly perpendicular to c, with 96% of its kinetic energy on Sr; and the lowest mode of the waves that double the cell, at q = (1/2, 1/2, 0), is 106 cm⁻¹, moving the atoms mostly perpendicular to c, with 82% of its kinetic energy on Sr.", "A separate calculation of its harmonic spectrum, by frozen waves, found no imaginary mode at its own wavevectors."]}, "run_times": {"this_property": ["Drawing of randomly displaced supercells: 2 s on 4 vCPUs (AMD EPYC).", "r²SCAN single point, 84 runs: from 9 s (30 atoms, 12 k-points) to 28 s (50 atoms, 9 k-points) on 4 vCPUs (AMD EPYC), summing to 25 min.", "r²SCAN single point, 2 runs (50 atoms, 12 k-points): 13 to 14 s each on 16 vCPUs (AMD EPYC).", "r²SCAN DFPT permittivity and Born charges with their ground state (10 atoms, 5×5×5 k-mesh, further k-points of its own for the field's response): 5 s on 16 vCPUs (AMD EPYC).", "phono3py and FourPhonon, phonon Boltzmann transport with three-phonon scattering and randomly sampled four-phonon processes, after a fit of force constants to given forces (10 atoms, 810 three-phonon q-points): 2.8 min on 16 vCPUs (AMD EPYC).", "Together these used 2.6 vCPU-hours."]}}